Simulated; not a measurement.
{"formula": "SrSi2", "space_group": "P4_332", "property": "Seebeck coefficient against doping and temperature", "of": {"carriers": "electrons"}, "method": {"name": "Boltzmann equation at a constant relaxation time, on HSE06's bands with spin–orbit coupling, as our own script fitted them to its levels and r²SCAN's", "program": "The DFT code and BoltzTraP2 26.3.1", "known_error": "In our tests on five undoped semimetals at 300 K, it had the wrong sign in two, and missed the measured coefficients by 8 to 79 μV/K, while it gave another, Fe₂VAl, a false gap of about 1 eV. In later tests with the DFT code on ScAs and WSi₂, whose bands overlap by over 1 eV, it had the right signs, and missed their small coefficients by up to 7 μV/K. In our tests on 16 doped crystals with gaps under 1 eV in r²SCAN, it missed 66 measured coefficients by 20 μV/K in the median, and nine in ten by under 70."}, "notes": ["BoltzTraP2 interpolated the bands from 122 k-points that symmetry leaves distinct, and misses further points near the edges by about 1 meV.", "The undoped values hang on the gap, and the coefficient above all on the assumption that electrons and holes have the same relaxation time.", "Each mass is that of one parabolic band with as many electrons and the same conductivity or Seebeck coefficient. Those are of the electrons alone, and count the undoped crystal's own among them.", "While one sign of carrier conducts, the coefficient depends on how the relaxation time changes with energy, and not on its length. The second set of values has scattering in proportion to the density of states, which in doped crystals missed measurements by more, nearly always falling short, and sometimes had the wrong sign.", "Doping only moves the Fermi level in the static crystal's bands, which is crude at 10²¹ per cm³. Phonon drag and polarons are left out, and whether the crystal can be so doped or so heated isn't calculated."], "caution": "Some of these results are doubtful; see the notes after them.", "values": {"net_doping_per_cm3": [1e+18, 1e+19, 1e+20, 1e+21], "seebeck_coefficient_microvolt_per_K": {"300 K": [105, 51, -182, -52], "600 K": [92, 84, -16, -91], "900 K": [84, 81, 41, -101]}, "seebeck_coefficient_with_scattering_by_density_of_states_microvolt_per_K": {"300 K": [174, 183, 15, -67], "600 K": [111, 114, 118, -83], "900 K": [89, 90, 91, -56]}, "conductivity_over_relaxation_time_1e18_per_ohm_m_s": {"300 K": [2.2, 1.9, 3.6, 27], "600 K": [8.4, 8.1, 7.2, 26], "900 K": [15, 15, 14, 27]}, "undoped_seebeck_coefficient_microvolt_per_K": {"300 K": 110, "600 K": 93, "900 K": 85}, "undoped_seebeck_coefficient_with_scattering_by_density_of_states_microvolt_per_K": {"300 K": 173, "600 K": 111, "900 K": 89}, "undoped_conductivity_over_relaxation_time_1e18_per_ohm_m_s": {"300 K": 2.2, "600 K": 8.4, "900 K": 15}, "undoped_carriers_of_each_sign_per_cm3": {"300 K": 1.2e+19, "600 K": 5.7e+19, "900 K": 1.3e+20}, "fermi_level_above_the_conduction_band_bottom_eV": {"300 K": [-0.05, -0.04, 0.01, 0.13], "600 K": [-0.08, -0.08, -0.03, 0.13], "900 K": [-0.1, -0.09, -0.06, 0.12]}, "conductivity_mass_in_electron_masses": {"300 K": [0.82, 0.82, 0.85, 1.1], "600 K": [0.96, 0.96, 0.97, 1.1], "900 K": [1.0, 1.0, 1.0, 1.1]}, "seebeck_mass_in_electron_masses": {"300 K": [2.5, 2.5, 2.5, 1.8], "600 K": [2.1, 2.1, 2.1, 1.7], "900 K": [1.8, 1.8, 1.8, 1.5]}, "highest_power_factor_over_relaxation_time_1e10_W_per_m_K2_s": {"300 K": 17, "600 K": 24, "900 K": 28}, "doping_at_that_power_factor_per_cm3": {"300 K": 3e+20, "600 K": 7e+20, "900 K": 1e+21}, "seebeck_coefficient_at_that_power_factor_microvolt_per_K": {"300 K": -141, "600 K": -115, "900 K": -101}, "gap_of_these_bands_eV": 0.05}, "structure": {"cell": {"a": 6.544}, "sites": [["Sr", "4a", 0.125, 0.125, 0.125], ["Si", "8c", 0.4218, 0.4218, 0.4218]], "relaxed_in": "r²SCAN", "starting_structure": "a measured one from the Crystallography Open Database"}, "ground_state": {"method": "r²SCAN", "program": "dft", "energy_above_hull_meV_per_atom": 0, "magnetic_order": "none"}, "notes_on_the_results": {"notes": ["The bands are r²SCAN's, corrected by a fit to HSE06's own levels at 50 k-points. Near the edges the fit misses a point that is left out of it by about 14 meV, on average.", "The bands have a gap of 0.05 eV, against an overlap of 0.05 eV in r²SCAN with spin–orbit coupling. A narrow gap or an overlap can change much with the method, and these results with it.", "Within 0.3 eV of their bottom, the conduction bands have minima at a point near k = (0.25, 0, 0) (6 valleys). Here k is in the reciprocal axes of the conventional cell. Valleys with a barrier of under 15 meV between them count as one.", "If the real crystal has a gap, even HSE06 may leave it too narrow or closed, since the structure was relaxed without one, which can move the bonds that set it.", "The undoped crystal's own electrons and holes change the coefficient by 10 μV/K or more up to 10²⁰ per cm³ at 300 K, up to 10²⁰ at 600 K and up to 10²¹ at 900 K, and the second set's often at heavier doping and lower temperature too. Those values, of which some even have their sign reversed, hang on the gap, and on giving electrons and holes the same relaxation time.", "The highest power factor is sought among the dopings of 10¹⁷ to 10²¹ per cm³ that give the coefficient the carriers' own sign, and leave the Fermi level within 0.5 eV of the gap. At 900 K it is still rising at one of those limits.", "The remaining notes are on the crystal's structure and ground state.", "The ground state's bands, in r²SCAN, touch or overlap only slightly, and that functional can close a real gap."]}, "run_times": {"this_property": ["r²SCAN+SOC single point with band energies, 6 runs (12 atoms, 256 k-points): from 16 s (bands at 4 k-points) to 40 s (bands at 65 k-points) on 16 vCPUs (AMD EPYC), summing to 2.6 min.", "Gaussian-process model of a hybrid's correction to the bands, 4 runs: 1 to 2 s each on 4 vCPUs (AMD EPYC), summing to 5 s.", "HSE06+SOC single point with band energies, 3 runs (12 atoms, 3×3×3 k-mesh, light settings): from 3.7 min (bands at 14 k-points) to 3.9 min (bands at 18 k-points) on 16 vCPUs (AMD EPYC), summing to 11 min.", "BoltzTraP2, band interpolation and Boltzmann transport (12 atoms, 16 bands, 122 irreducible k-points): 5 s on 4 vCPUs (AMD EPYC).", "BoltzTraP2, band interpolation and search for valleys (12 atoms, 16 bands, 122 irreducible k-points): 4 s on 4 vCPUs (AMD EPYC).", "Together these used 3.7 vCPU-hours."]}}